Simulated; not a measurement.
{"formula": "Tl2US4", "space_group": "Pbam", "property": "orbital make-up of the electronic states", "method": {"name": "r²SCAN+rVV10, with Löwdin's projections of the states", "program": "our DFT code", "known_error": "In our tests on 61 crystals, our DFT code and VASP agreed within 0.05 eV on a centre and 1 point on a share nine times in ten, but another choice of orbitals often changes a share by 10 to 60% of itself, and typically moves a centre by 0.1 eV, or by 0.3 for an early metal's d and 0.7 for a metal's p."}, "notes": ["Our DFT code projects the states on free atoms' orbitals, made orthogonal by Löwdin's method, and our own script averages over energy, so counts and shares are approximate.", "A shell's centre is the mean energy of the middle 80% of its filled states, over all its element's atoms, and its marks are the means around their 10% and 90% points. Its count includes its share of the bonds, so a formally empty shell has one too.", "Energies are from the valence-band top, and states are counted down to −12 eV, or −17 for Tl 6s, Tl 6p, U 6d and S 3p. A shell may have gaps between its marks, so its centre is a mean and needn't be a level. Weight in a distant band can pull a mark far out, and the centre too.", "In reality the 5f states of U are much changed by spin–orbit coupling and by correlation, which are left out, so their figures are only a rough guide.", "The shares of the highest filled and the lowest empty state are means over any states that are degenerate with them. Those within 0.3 eV can differ, since a flatter band nearby can outweigh that state.", "The rest of the states lies in shells that aren't named, such as most elements' outer s, or in no orbital, as between the atoms. Most metals' empty p shells aren't projected on, so their neighbours' counts and shares take in part of that weight.", "The d shell of U is wide enough to take in part of the neighbours' states, so its weight in the filled states can be too high.", "These states are calculated without spin–orbit coupling, which would split Tl 6p.", "The remaining notes are on the crystal's structure and ground state.", "The ground state's two gaps alone don't show whether spin–orbit coupling has inverted the bands.", "Without spin–orbit coupling, a narrow gap in r²SCAN+rVV10 of a compound of Sb, Te, Hg or Tl can be too wide as well as too narrow.", "With spin–orbit coupling a gap in r²SCAN+rVV10 is usually too narrow, unless the bands are inverted, so it needn't be nearer the real one than the gap without."], "values": {"filled_shells": {"Tl 6s": {"electrons_per_atom": 1.9, "centre_eV": -3.76, "lower_mark_eV": -5.4, "upper_mark_eV": -0.7}, "Tl 6p": {"electrons_per_atom": 0.9, "centre_eV": null, "lower_mark_eV": null, "upper_mark_eV": -1.1}, "U 6d": {"electrons_per_atom": 2.8, "centre_eV": null, "lower_mark_eV": null, "upper_mark_eV": -1.4}, "U 5f": {"electrons_per_atom": 2.8, "centre_eV": -1.33, "lower_mark_eV": -2.7, "upper_mark_eV": -0.6}, "S 3p": {"electrons_per_atom": 4.3, "centre_eV": -2.01, "lower_mark_eV": -3.9, "upper_mark_eV": -0.7}}, "shares_within_0.3_eV_of_the_valence_band_top_percent": {"S 3p": 65, "Tl 6s": 16, "U 5f": 12, "Tl 6p": 3, "U 6d": 2, "the rest": 2}, "shares_within_0.3_eV_of_the_conduction_band_bottom_percent": {"U 5f": 95, "S 3p": 3, "Tl 6p": 1, "the rest": 1}, "shares_of_the_highest_filled_state_percent": {"S 3p": 79, "Tl 6s": 15, "U 6d": 3, "Tl 6p": 2, "the rest": 1}, "shares_of_the_lowest_empty_state_percent": {"U 5f": 94, "S 3p": 3, "Tl 6p": 1, "the rest": 1}}, "structure": {"cell": {"a": 8.135, "b": 11.665, "c": 4.04}, "sites": [["Tl", "4g", 0.0795, 0.3287, 0], ["U", "2b", 0, 0, 0.5], ["S", "4g", 0.1839, 0.0626, 0], ["S", "4h", 0.1339, 0.8114, 0.5]], "relaxed_in": "r²SCAN+rVV10", "starting_structure": "a calculated one from the Open Quantum Materials Database"}, "ground_state": {"method": "r²SCAN+rVV10", "program": "our DFT code", "energy_above_hull_meV_per_atom": 41, "magnetic_order": "none"}, "notes_on_the_results": {"notes": ["Part of Tl 6p lies far down, among the s bands, which pull its lower mark down to −11.8 eV, and can pull its centre too, which comes out at −4.13 eV, so neither is given as a value.", "Part of U 6d lies far down, among the s bands, which pull its lower mark down to −12.2 eV, and can pull its centre too, which comes out at −4.61 eV, so neither is given as a value."]}, "run_times": {"this_property": ["Our DFT code, r²SCAN+rVV10 single point with density of states (14 atoms, 84 k-points, 490-point k-mesh for the density of states): 31 s on 16 vCPUs (AMD EPYC)."]}}